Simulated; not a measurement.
{"formula": "ZnSiO3", "space_group": "Ibam", "property": "Seebeck coefficient against doping and temperature", "of": {"carriers": "holes"}, "method": {"name": "Boltzmann equation at a constant relaxation time, on r²SCAN's bands with spin–orbit coupling", "program": "The DFT code and BoltzTraP2 26.3.1", "known_error": "In our only tests with gaps over 1 eV in r²SCAN, on three oxides and TiCoSb, whose gaps reach 2.2 eV, it fell short of all 14 measured coefficients, typically by a third."}, "notes": ["BoltzTraP2 interpolated the bands from 99 k-points that symmetry leaves distinct, and misses further points near the edges by about 5 meV.", "Each mass is that of one parabolic band with as many holes and the same conductivity or Seebeck coefficient.", "The values without an axis are for grains of all orientations side by side.", "While one sign of carrier conducts, the coefficient depends on how the relaxation time changes with energy, and not on its length. The second set of values has scattering in proportion to the density of states, which in doped crystals missed measurements by more, nearly always falling short, and sometimes had the wrong sign.", "Doping only moves the Fermi level in the static crystal's bands, which is crude at 10²¹ per cm³. Phonon drag and polarons are left out, and whether the crystal can be so doped or so heated isn't calculated.", "The remaining notes are on the crystal's structure and ground state.", "The gap in r²SCAN is typically 20 to 30% too narrow, by our tests."], "caution": "Some of these results are doubtful; see the notes after them.", "structure": {"cell": {"a": 9.385, "b": 9.625, "c": 5.469}, "sites": [["Zn", "8g", 0, 0.1886, 0.25], ["Si", "8j", 0.2084, 0.4179, 0], ["O", "8f", 0.3347, 0, 0.25], ["O", "8j", 0.12, 0.8963, 0], ["O", "8j", 0.1189, 0.274, 0]], "relaxed_in": "r²SCAN", "starting_structure": "a calculated one from the Alexandria database"}, "values": {"net_doping_per_cm3": [1e+18, 1e+19, 1e+20, 1e+21], "seebeck_coefficient_microvolt_per_K": {"300 K": [785, 587, 389, 196], "600 K": [867, 669, 471, 275], "900 K": [912, 714, 516, 319]}, "seebeck_coefficient_with_scattering_by_density_of_states_microvolt_per_K": {"300 K": [728, 530, 333, 145], "600 K": [846, 648, 450, 259], "900 K": [915, 717, 519, 325]}, "seebeck_coefficient_by_axis_microvolt_per_K": {"a": {"300 K": [761, 563, 365, 170], "600 K": [832, 634, 436, 239], "900 K": [883, 685, 486, 290]}, "b": {"300 K": [790, 592, 394, 198], "600 K": [849, 651, 453, 255], "900 K": [892, 693, 495, 298]}, "c": {"300 K": [809, 611, 413, 220], "600 K": [900, 701, 503, 307], "900 K": [935, 737, 538, 341]}}, "conductivity_over_relaxation_time_1e18_per_ohm_m_s": {"300 K": [0.0028, 0.028, 0.28, 2.5], "600 K": [0.0017, 0.017, 0.17, 1.6], "900 K": [0.0014, 0.014, 0.14, 1.4]}, "conductivity_over_relaxation_time_by_axis_1e18_per_ohm_m_s": {"a": {"300 K": [0.0035, 0.035, 0.34, 2.9], "600 K": [0.0016, 0.016, 0.16, 1.5], "900 K": [0.0012, 0.012, 0.12, 1.1]}, "b": {"300 K": [0.0019, 0.019, 0.19, 1.7], "600 K": [0.0011, 0.011, 0.11, 1.0], "900 K": [0.0008, 0.008, 0.08, 0.77]}, "c": {"300 K": [0.0031, 0.031, 0.3, 2.8], "600 K": [0.0024, 0.024, 0.23, 2.3], "900 K": [0.0022, 0.022, 0.22, 2.2]}}, "fermi_level_below_the_valence_band_top_eV": {"300 K": [-0.19, -0.13, -0.07, 0.0], "600 K": [-0.43, -0.31, -0.19, -0.07], "900 K": [-0.68, -0.5, -0.32, -0.14]}, "conductivity_mass_in_electron_masses": {"300 K": [10, 10, 10, 11], "600 K": [17, 17, 17, 18], "900 K": [20, 20, 20, 21]}, "seebeck_mass_in_electron_masses": {"300 K": [9.6, 9.6, 9.5, 9.2], "600 K": [9.0, 9.0, 9.0, 9.0], "900 K": [8.5, 8.5, 8.5, 8.5]}, "highest_power_factor_over_relaxation_time_1e10_W_per_m_K2_s": {"300 K": 9.4, "600 K": 12, "900 K": 14}, "doping_at_that_power_factor_per_cm3": {"300 K": 1e+21, "600 K": 1e+21, "900 K": 1e+21}, "seebeck_coefficient_at_that_power_factor_microvolt_per_K": {"300 K": 196, "600 K": 275, "900 K": 319}, "gap_of_these_bands_eV": 4.33}, "ground_state": {"method": "r²SCAN", "program": "dft", "energy_above_hull_meV_per_atom": 39, "magnetic_order": "none"}, "notes_on_the_results": {"notes": ["The holes are so heavy that they may hop rather than move in bands, which the calculation assumes.", "The bands have a gap of 4.33 eV, against a gap of 4.34 eV without spin–orbit coupling.", "Within 0.3 eV of their top, the valence bands have maxima at a point near k = (0.67, 0.01, 0.06) (2 valleys), at the zone-boundary point k = (0, 0.5, 0.5) (2 valleys, shared by 2 bands, 0.03 eV lower), at the zone-boundary point k = (0, 1, 0) (one valley, 0.10 eV lower), at a point near k = (0, 0.36, 0) (2 valleys, 0.13 eV lower) and further off at other points. Here k is in the reciprocal axes of the conventional cell. Valleys with a barrier of under 15 meV between them count as one.", "The highest power factor is sought among the dopings of 10¹⁷ to 10²¹ per cm³ that give the coefficient the carriers' own sign, and leave the Fermi level within 0.5 eV of the gap. At 300, 600 and 900 K it is still rising at one of those limits.", "The remaining notes are on the crystal's structure and ground state.", "The crystal's relaxation moved far from the starting structure.", "Another structure of this formula, a measured one (COD 2106565) in space group C2/c, lies 11 meV per atom below the crystal."]}, "run_times": {"this_property": ["r²SCAN+SOC single point with band energies, 3 runs (20 atoms, 45 k-points): from 19 s (bands at 37 k-points) to 50 s (bands at 71 k-points) on 16 vCPUs, summing to 91 s.", "BoltzTraP2, band interpolation and Boltzmann transport (20 atoms, 13 bands, 99 irreducible k-points): 4 s on 4 vCPUs (Intel Xeon).", "BoltzTraP2, band interpolation and search for valleys (20 atoms, 13 bands, 99 irreducible k-points): 3 s on 4 vCPUs (Intel Xeon).", "Together these used 25 vCPU-minutes."]}}